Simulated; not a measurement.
{"property": "adsorption energy beyond DFT", "adsorbate": "ZrCl4", "adsorbate_name": "zirconium tetrachloride", "adsorbate_formula": "Cl4Zr", "surface": "a free monolayer of MoS₂", "series": ["Adsorption of compounds of Zr on a free monolayer of MoS₂, changing the ligands", "Adsorption of the compounds MCl4 on a free monolayer of MoS₂, changing the central atom M", "Adsorption of ZrCl4 on layered materials, changing the material"], "definition": "The energy of the slab with one adsorbate, less those of the relaxed clean slab and the free adsorbate, so that a negative one means binding. It has no zero-point, thermal or spin–orbit term.", "slab": "The sheet has the bulk crystal's lattice, and one atom is held so that it can't drift. Its cell has 32 S and 16 Mo, and one adsorbate on one side, which is 0.72 per nm².", "structures": "A value beyond DFT is from single points on r²SCAN+rVV10's lattice and structures, and not at its own minimum. The structure with the adsorbate is the lowest found in which it stays whole, from poses that learned potentials proposed. No atom of it is within bonding distance of the surface, and it has no ordinary hydrogen bond.", "methods": {"RPA": "Exact exchange and the RPA's correlation on PBEsol's orbitals, with PAW, cutoffs of 570 eV for the orbitals and 200 eV for the response, and the DFT code's own corrections for that cutoff and for the mesh. It takes the whole slab, without spin, in a cell 20 Å high, with the k-point (0.5, 0.5), and the free adsorbate in a box. rSE adds renormalised single excitations.", "the functionals": "Plane-wave PAW DFT, with a dipole correction and Gaussian smearing of 0.01 eV, extrapolated to none. r²SCAN+rVV10 relaxed the slabs at a cutoff of 570 eV with a shifted 2×2 mesh. rev-vdW-DF2, RPBE-D3, HSE06-D3 and ωB97M-V are self-consistent single points on those structures, at 510 eV (570 for ωB97M-V). D3 is the dftd3 library's, with zero damping for RPBE and Becke–Johnson damping for HSE06. The free adsorbate is in a box, at Γ. The DFT code's cutoffs are the middle of a smooth edge, and its single points have its search for lower electronic states. The slab's runs have no spin, and that with the adsorbate was tested for a magnetic state."}, "known_errors": {"beyond DFT": "This sort of face and adsorbate is unchecked against measurements. rSE can overshoot in bonds to a metal with an empty d shell, as it did by 0.23 eV (29%) against 13 measurements on TiO₂. In 76 adsorptions on covalent faces, mostly weak ones (with a median of 0.4 eV), correcting a cluster to CCSD(T) moved RPA+rSE by 0.03 eV (6%) on average, and the RPA alone lay 0.09 eV (17%) from the result. In tests of convergence alone, a finer mesh or a higher response cutoff moved the RPA by 0.01 eV (1%) on average.", "the functionals": "Against 9 measured energies of hydrocarbons, N₂ and CO on graphite or graphene, r²SCAN+rVV10 passed our check. It missed them by 0.01 eV on average (3% of their mean), and changes between like cases by 0.02 eV (7%). The other methods' errors in the energies were 6% in rev-vdW-DF2 and 6% in RPBE-D3. None of those adsorbates had Cl or Zr, so this case counts as unchecked. In 76 adsorptions of molecules on silicon and, less often, its oxide and nitride, mostly weak ones, the mean differences from our values corrected to CCSD(T) were 8% (0.05 eV) for r²SCAN+rVV10, 10% for rev-vdW-DF2, 12% for ωB97M-V, 15% for RPBE-D3 and 17% for HSE06-D3. In 70 random cases, two searches that were at least as thorough as this one differed by over 0.05 eV in five (by up to 1.2 eV, or about 50%), and in a sixth only one of them found a minimum with the molecule whole. So a lower structure is missed in a few per cent or more. In 25 cases, 1.3 to 2 times the area moved the energy by 0.02 eV on average (1%), and 0.19 at most. In 27 cases on nine crystalline faces, a slab half as thick again moved it by 0.01 eV on average (1%) and 0.08 at most, but on rutile TiO₂(110) the thickness moved it by up to 0.3 eV (12%)."}, "adsorption_energy_eV": {"RPA+rSE": -0.47, "RPA": -0.41, "r²SCAN+rVV10": -0.44, "rev-vdW-DF2": -0.42, "RPBE-D3": -0.49, "HSE06-D3": -0.77, "ωB97M-V": -0.55}, "agreement": "All the methods agree on the sign.", "parts_of_RPA+rSE_eV": {"without_correlation": 0.47, "RPA_correlation": -0.88, "single_excitations": -0.06}, "structure": {"about": "In Å, from the slab's nearest atom, with z along the outward normal.", "cell_ang": [[12.693, 0.0, 0.0], [-6.346, 10.992, 0.0], [0.0, 0.0, 24.0]], "adsorbate": ["Zr 3.17 0.01 3.88", "Cl 3.17 0.01 6.20", "Cl 1.25 1.12 3.19", "Cl 5.10 1.12 3.19", "Cl 3.17 -2.22 3.19"], "nearest_atoms_of_the_slab": ["S 0.00 0.00 0.00", "S 1.59 2.76 0.00", "S 1.59 -2.75 0.00", "S 4.77 2.76 0.00", "S 4.77 -2.75 0.00", "S 6.36 0.00 0.00", "S 3.18 0.00 0.01", "S -1.58 2.75 0.00", "S 3.18 -5.49 0.00", "S 7.94 2.75 0.00"]}, "run_times": ["the RPA on PBEsol's orbitals, in the DFT code (53 atoms): 53 s on one H200.", "the RPA on PBEsol's orbitals, in the DFT code (48 atoms): 52 s on one H100.", "the RPA on PBEsol's orbitals, for the free adsorbate, in the DFT code (5 atoms): 24 s on one H200."]}